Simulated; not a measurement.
{"formula": "CaCrCuAs2", "space_group": "I-4m2", "property": "Bader charges", "method": {"name": "r²SCAN, with Bader's analysis of the density", "program": "our DFT code", "known_error": "In our tests on over 100 crystals, our DFT code's and VASP's mean charges of an element differed by 0.01 e in the median, and by about 0.3 e at most, in perchlorates, where our DFT code's match a calculation with all the electrons."}, "notes": ["A Bader charge is not an oxidation state: in a salt it's usually smaller, and in an alloy it also counts how the atoms share the space.", "Our own script averages the atoms' charges, and gives any maximum of the density on a bond between two like atoms of a non-metal or metalloid to those atoms.", "Electrons between the atoms, as in an electride, count as an atom's unless the density has a maximum there.", "The remaining notes are on the crystal's structure and ground state.", "r²SCAN puts the magnetic metals Cr, Fe and Co too low in energy beside many of their compounds, so one that has been made can seem unstable, most of all where that element is among its competing phases.", "r²SCAN can give a metal moments that are too large, or that the real one lacks, and can choose the wrong order."], "caution": "The crystal's structure or ground state is in some doubt; see the notes after the results.", "structure": {"cell": {"a": 3.986, "c": 12.037}, "sites": [["Ca", "2a", 0, 0, 0], ["Cr", "2c", 0, 0.5, 0.25], ["Cu", "2d", 0, 0.5, 0.75], ["As", "4e", 0, 0, 0.3694]], "relaxed_in": "r²SCAN", "starting_structure": "a guess, made by putting other elements into a known structure and scaling its cell"}, "values": {"mean_charges_e": {"Ca": 1.47, "Cr": 0.84, "Cu": 0.06, "As": -1.19}, "mean_basin_volumes_Å3": {"Ca": 14.7, "Cr": 12.6, "Cu": 14.2, "As": 27.1}}, "ground_state": {"method": "r²SCAN", "program": "our DFT code", "energy_above_hull_meV_per_atom": 124, "magnetic_order": "ferromagnetic", "kind_of_order_is_decided_in_this_method": false}, "notes_on_the_results": {"notes": ["The remaining notes are on the crystal's structure and ground state.", "The magnetic order is undecided, since the lowest states are too close to rank with confidence."]}, "run_times": {"this_property": ["Our DFT code, r²SCAN single point with Bader charges (5 atoms, 1,024 k-points, spin-polarised): 52 s on 4 vCPUs (AMD EPYC)."]}}